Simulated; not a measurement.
{"formula": "Nb4RhIr3", "space_group": "Pmmm", "property": "surface energy and work function", "of": {"face": "(1 1 2)", "termination": "Nb4RhIr3, with Nb4RhIr3 at 2.30 Å beneath it as cut"}, "method": {"name": "r²SCAN on a slab", "program": "dft", "known_error": "In our r²SCAN tests, work functions were 0.2 eV too low on average and up to 0.7 (37 faces of 16 crystals), and five elements' mean surface energies within 21% of measurement; compounds' are untested."}, "notes": ["The surface stress is rough: in our test on one face of a metal, it went from 0.8 to 1.9 N/m with the mesh and the thickness.", "The cut breaks 21.8 Nb–Ir (2.79 to 2.80 Å), 7.3 Nb–Nb (2.85 to 2.86 Å), 7.3 Nb–Rh (2.80 Å), 3.6 Ir–Ir (2.86 Å) and 3.6 Rh–Ir (2.85 Å) bonds per nm², for the two new faces together.", "The slab is bare and stoichiometric. A learned potential (PET-OMat) chose its cut and starting positions, from which r²SCAN relaxed it. A reconstruction may have been missed, and no other thickness was tried.", "The values leave out spin–orbit coupling."], "values": {"surface_energy_J_per_m2": 2.26, "work_function_eV": 4.25, "tensile_surface_stress_averaged_over_directions_N_per_m": 3.4, "outer_atoms_move_out_from_slab_middle_A": {"Ir": -0.18, "Nb": 0.08, "Rh": -0.13}}, "structure": {"cell": {"a": 3.869, "b": 4.043, "c": 8.074}, "sites": [["Nb", "1a", 0, 0, 0], ["Nb", "1c", 0, 0, 0.5], ["Nb", "2r", 0, 0.5, 0.251], ["Rh", "1f", 0.5, 0.5, 0], ["Ir", "1h", 0.5, 0.5, 0.5], ["Ir", "2s", 0.5, 0, 0.2487]], "relaxed_in": "r²SCAN", "starting_structure": "a calculated one from the Alexandria database", "slab": {"atoms": 40, "thickness_A": 11.5, "surface_cell": {"a": 5.6, "b": 9.82, "gamma": 91.4}}}, "ground_state": {"method": "r²SCAN", "program": "dft", "energy_above_hull_meV_per_atom": 16, "magnetic_order": "none"}, "run_times": {"this_property": ["The learned potential PET-OMat, first guess at the structure, which DFT may not use (8 atoms): 12 s on 4 vCPUs (AMD EPYC).", "The learned potential PET-OMat, screening and relaxations of candidate slabs, 3 runs (at most 112 atoms): from 33 s (1 face) to 2.3 min (12 faces) on 16 vCPUs (AMD EPYC), summing to 3.6 min.", "r²SCAN relaxation in a fixed cell, 3 runs (cell with vacuum): from 41 s (16 atoms, 90 k-points, 4 steps) to 3.8 min (40 atoms, 28 k-points, 10 steps) on 16 vCPUs (Intel Xeon), summing to 6.8 min.", "r²SCAN single point, 6 runs: from 14 s (8 atoms, 1,666 k-points) to 93 s (40 atoms, 60 k-points, cell with vacuum) on 16 vCPUs (Intel Xeon), summing to 4.5 min.", "Together these used 4.0 vCPU-hours.", "These runs were for 3 cuts of its faces together."]}}